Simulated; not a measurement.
{"step": "Si2H6* → 2 SiH3*", "covered_by": "Si*, 12 in the cell, or 11.8 a nm²", "face": "Ru(0001)", "about": "Part of a network of reactions for the thermal atomic layer deposition of Ru on itself. The slab was cut from the crystal at rev-vdW-DF2's lattice (a = 2.711, c = 4.276 Å), and is 6.4 Å thick, with its lowest 50% of atoms held. In rev-vdW-DF2's tests of this slab with Cl, CO and an adatom, a finer k-mesh than the energies' moved an energy of adsorption by up to 0.01 eV (0.5%), a wider cell (where the site was the same) by 0.01 eV (0.6%), and more held layers by 0.07 eV (3.3%), where the percentages are of those energies' mean size.", "method": "Plane-wave PAW DFT in our DFT code. rev-vdW-DF2 made the structures and vibrations, from starts that learned potentials proposed, and r²SCAN+rVV10, optB88-vdW and RPBE are single points on those structures. optB88-vdW is close kin to rev-vdW-DF2, so their agreement shows little. RPBE has no dispersion, so it binds large fragments too weakly, to the slab and to each other. A star marks what is adsorbed. Energies are electronic, with no zero-point energy unless they say so. PET-MAD ran with D3 dispersion. The slab is Ru64, with its lowest 32 atoms held, in a cell of 1.02 nm² by 27.5 Å, with a dipole correction. Its k-mesh is 2×2 shifted for structures and 3×3 shifted for energies, which are extrapolated from a Gaussian smearing of 0.2 eV. Each energy had a search for lower electronic states. rev-vdW-DF2's also tested for a magnet, and the other methods have spin only where it found one. In a bond or a structure the slab's atoms are marked (s) and the layer's (l), and z is from the slab's highest atom under the layer alone. Atoms count as bonded within 1.22 times the sum of their covalent radii plus 0.1 Å, and hollows of different stacking aren't told apart. Wavenumbers are with the slab held still, so by the reduced mass the stretch of a bond to one of its atoms is too low, by up to about half where that atom is much the lighter. The layer is held still too, so the stretch of a heavy atom's bond to one of its light atoms can be several times too low. The layer serves as the surface. Its atoms stay near their places in the lowest arrangement found in which all touch the slab, and none of the slab's moves by over about 1.8 Å. Each energy is taken against that layer alone. Whatever the equation names is added to the whole layer. Whether such a layer would form, or last at a process's temperature, isn't tested here. Each reactant and product is at its lowest found, in a cell of its own with the whole layer. But Si2H6* was sought by landing the free molecule, so a lower form may lie behind a barrier. A path may pass through such a form, and the values still count from the given one.", "the_layer_alone_in_rev-vdW-DF2": {"copies_by_their_bonds": {"Si to 3 Ru": 12}, "contacts_of_bonding_length_between_copies": {"Si–Si": 16}}, "search": "The learned potential PET-MAD began 18 scans and 40 guesses with the bonds half made, and refined the lowest. DFT tried 2 of its lowest paths, and a lower one may exist. Moves between sites are taken to be faster than the step.", "known_errors": ["Against 15 barriers of small molecules on Ru, Rh, Ir and NiAl, derived from measurements (three are those of functionals that match molecular beams, one of them RPBE), the mean absolute error was 0.41 eV (46% of the mean size) in rev-vdW-DF2, 0.50 (55%) in r²SCAN+rVV10, 0.35 (39%) in optB88-vdW and 0.16 (18%) in RPBE. On average rev-vdW-DF2 put the 7 from the gas 0.56 eV (77%) too low, the 5 splittings on the surface 0.29 eV (31%) too low and the 3 recombinations 0.28 eV (22%) too high. In rev-vdW-DF2, 29 differences between them of over 0.2 eV (0.87 on average) were 58% off, and 86% had the right sign. So rev-vdW-DF2 missed our pass mark (0.2 eV and 25%, with differences under 50% off and 85% right in sign). RPBE met it. Trends between faces are barely tested. No measured case had a halogen, a precursor or a large ligand, or was on Mo or a silicide.", "That check is of clean faces. Among spectators only two values were checked, water's binding among O on Ru and CO's barrier to burning among O on Rh (with 0.44 of a layer, against the measured 0.5), and the mean absolute error was 0.18 eV (20% of the mean size) in rev-vdW-DF2, 0.33 (37%) in r²SCAN+rVV10, 0.18 (21%) in optB88-vdW and 0.27 (30%) in RPBE. These are too few for a pass.", "A lower arrangement may exist. A fragment that is no step's reactant has seldom had such a start.", "Of 161 random states and tops on covered faces, a search twice as long from another seed found one lower by over 0.1 eV for 29 (18%), by 1.12 eV at most, and only a higher one for 25. It found one for 1 of the 2 that had none.", "In 14 random cases with no spin in the narrower cells, VASP's r²SCAN+rVV10 gave the saddles' heights over their two ends within 0.008 eV of this program's on average (1.0% of their mean size), and 0.04 eV at worst."], "outcome": "The top is a saddle that was converged on DFT's forces, with a negative curvature along its mode. DFT relaxations from its two sides gave the structures before and after it. Those could stop at 0.05 eV/Å, so either may be a shelf and no true minimum.", "top_above_the_reactants_eV": {"covered": {"rev-vdW-DF2": 0.68, "r²SCAN+rVV10": 0.63, "optB88-vdW": 0.82, "RPBE": 0.93, "range": "0.30 eV, 39% of their mean size (0.19 eV without RPBE)"}}, "top_above_the_free_molecule_eV": {"covered": {"rev-vdW-DF2": 0.3, "r²SCAN+rVV10": 0.24, "optB88-vdW": 0.37, "RPBE": 1.15, "range": "0.91 eV, 177% of their mean size (0.13 eV without RPBE)", "signs": "agree"}}, "top_above_the_products_eV": {"covered": {"rev-vdW-DF2": 2.4, "r²SCAN+rVV10": 2.63, "optB88-vdW": 2.44, "RPBE": 2.51, "range": "0.23 eV, 9% of their mean size (0.23 eV without RPBE)"}}, "reaction_energy_eV": {"covered": {"rev-vdW-DF2": -1.72, "r²SCAN+rVV10": -2.0, "optB88-vdW": -1.63, "RPBE": -1.58, "range": "0.42 eV, 24% of their mean size (0.37 eV without RPBE)", "signs": "agree"}}, "rates": {"about": "By transition-state theory, at kT/h over the highest in free energy of the top and the two sides, with no tunnelling, diffusion or count of equivalent paths. Where two fragments meet, a constant is per site, and is to be multiplied by both coverages. The adsorbate's atoms vibrate harmonically on a rigid slab, with imaginary modes and those under 50 cm⁻¹ raised to that, which understates the entropy of what is loosely bound. They leave out the layer's own vibrations and the entropy of its arrangements.", "°C": [200, 300, 400], "forward": {"rev-vdW-DF2_zero_point_change_to_the_top_eV": -0.03, "rev-vdW-DF2_prefactor_over_the_top_at_300_°C_per_s": "2.3e+11", "log10_rate_constant_per_s": {"rev-vdW-DF2": [4.5, 5.7, 6.5], "r²SCAN+rVV10": [5.0, 6.1, 6.9], "optB88-vdW": [3.0, 4.5, 5.5], "RPBE": [1.8, 3.5, 4.6], "range": [3.2, 2.6, 2.3], "range_without_RPBE": [2.0, 1.6, 1.4]}}, "backward": {"rev-vdW-DF2_zero_point_change_to_the_top_eV": -0.04, "rev-vdW-DF2_prefactor_over_the_top_at_300_°C_per_s": "9.4e+11", "log10_rate_constant_per_s": {"rev-vdW-DF2": [-13.1, -8.7, -5.6], "r²SCAN+rVV10": [-15.6, -10.8, -7.4], "optB88-vdW": [-13.6, -9.1, -6.0], "RPBE": [-14.3, -9.8, -6.5], "range": [2.5, 2.1, 1.8], "range_without_RPBE": [2.5, 2.1, 1.8]}}, "from_the_gas": {"about": "Of an ideal gas that is trapped at every collision, and then either leaves or takes this step, on 15 sites a nm².", "collisions_per_site_and_s_at_10_Pa": [10000.0, 9300.0, 8600.0], "log10_chance_per_collision": {"rev-vdW-DF2": [-7.0, -6.4, -5.9], "r²SCAN+rVV10": [-6.4, -5.9, -5.4], "optB88-vdW": [-7.8, -7.0, -6.4], "RPBE": [-16.1, -13.9, -12.2], "range": [9.7, 8.0, 6.8], "range_without_RPBE": [1.4, 1.1, 1.0]}}}, "in_rev-vdW-DF2": {"apart": {"Si2H6*": "no bond to the slab", "SiH3*": "Si to 1 Si"}, "along_the_path": {"before": {"eV_against_the_top_on_the_structures_mesh": -0.65, "parting_Si1–Si5_Å": 2.35, "bonded": "no bond to the slab"}, "top": {"eV_against_the_top_on_the_structures_mesh": 0.0, "parting_Si1–Si5_Å": 2.48, "bonded": "Si to 1 Si (×2)"}, "after": {"eV_against_the_top_on_the_structures_mesh": -1.64, "parting_Si1–Si5_Å": 3.79, "bonded": "Si to 1 Si (×2)"}}, "at_the_top": {"bonds_to_the_slab_Å": {"Si1–Si(l)": [2.89], "Si5–Si(l)": [2.58]}, "own_bonds_Å": {"Si1–H2": 1.5, "Si1–H3": 1.49, "Si1–H4": 1.51, "Si1–Si5": 2.48, "Si5–H6": 1.49, "Si5–H7": 1.53, "Si5–H8": 1.52}, "bader_charge_e": 0.01, "bader_charges_e": {"Si1": 1.91, "H2": -0.65, "H3": -0.63, "H4": -0.62, "Si5": 1.86, "H6": -0.64, "H7": -0.6, "H8": -0.61}, "work_function_eV": {"the_layer_alone": 5.14, "with_it": 5.06}, "wavenumbers_cm-1": "194i 53 78 99 138 243 289 330 417 436 475 502 763 788 855 878 911 934 1909 1945 2034 2053 2138 2158", "structure_Å": "Si1 0.00 0.00 3.91; H2 1.13 0.49 3.05; H3 0.32 -1.33 4.51; H4 -0.09 1.01 5.04; Si5 -2.46 0.32 3.76; H6 -2.99 1.54 4.44; H7 -2.17 -0.62 4.93; H8 -3.51 -0.52 3.05; Si(l) -0.65 -1.29 1.41; Si(l) -2.21 1.27 1.37"}}, "notes": ["Si2H6* is taken as it lands from the gas, with no full bond from its Si to the slab. A form with one may be much lower, and may be the one in which it lands on another face.", "In RPBE the reactant lies above the free molecule at this structure, so barriers and rates from that state mean little there."], "doubts": ["Some of these results are doubtful; see the notes after them."], "notes_on_the_results": {"doubts": ["SiH3* moves distant atoms of the slab or the layer by up to 0.95 Å, so its energy may include a change of the face itself."]}, "run_times": ["a search for a fragment's layers with the learned potential PET-MAD (86 atoms): 1,168 s on 16 vCPUs (AMD EPYC).", "anneals by molecular dynamics, and relaxations with a learned potential, and not DFT (76 atoms): 113 s on one shared H100.", "relaxations with a learned potential, and not DFT (76 atoms): 2 s on one shared H100.", "rev-vdW-DF2 relaxation of a slab in our DFT code, 4 runs (76 atoms): 38 to 85 s each on 16 vCPUs (AMD EPYC).", "rev-vdW-DF2 single point on a slab in our DFT code, with a search for lower electronic states, 4 runs (76 to 84 atoms): 19 to 452 s each on 16 vCPUs (AMD EPYC).", "a search for a fragment's poses with the learned potential PET-MAD (84 atoms): 224 s on 16 vCPUs (AMD EPYC).", "a search for a step's saddles with the learned potential PET-MAD (84 atoms): 2,633 s on 16 vCPUs (AMD EPYC).", "rev-vdW-DF2 search for a saddle and its ends in our DFT code, with the learned potential PET-MAD choosing the steps (84 atoms): 2,008 s on 16 vCPUs (AMD EPYC).", "r²SCAN+rVV10 single point on a slab in our DFT code, with a search for lower electronic states, 2 runs (76 to 84 atoms): 148 to 188 s each on 16 vCPUs (AMD EPYC).", "optB88-vdW single point on a slab in our DFT code, with a search for lower electronic states, 2 runs (76 to 84 atoms): 53 to 71 s each on 16 vCPUs (AMD EPYC).", "RPBE single point on a slab in our DFT code, with a search for lower electronic states, 2 runs (76 to 84 atoms): 36 to 77 s each on 16 vCPUs (AMD EPYC).", "rev-vdW-DF2 force constants of an adsorbate by finite differences in our DFT code, 2 runs (84 atoms): 383 to 396 s each on 16 vCPUs (AMD EPYC)."]}